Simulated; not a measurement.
{"formula": "ScMg4Ag", "space_group": "P4/mmm", "property": "altermagnetism and spin splitting", "method": {"name": "r²SCAN", "program": "dft", "known_error": "Its classing of a given order agreed with a second analysis for all 137 antiferromagnets in our tests, so it is as sure as the calculated order and structure."}, "caution": "The crystal's structure or ground state is in some doubt; see the notes after the results.", "structure": {"cell": {"a": 3.331, "c": 11.492}, "sites": [["Sc", "1a", 0, 0, 0], ["Mg", "2g", 0, 0, 0.3603], ["Mg", "2h", 0.5, 0.5, 0.1849], ["Ag", "1d", 0.5, 0.5, 0.5]], "relaxed_in": "r²SCAN", "starting_structure": "a calculated one from the Alexandria database"}, "values": {"is_altermagnet": false, "largest_spin_moment_within_a_sphere_μB": 0.39}, "ground_state": {"method": "r²SCAN", "program": "dft", "energy_above_hull_meV_per_atom": 20, "magnetic_order": "antiferromagnetic", "kind_of_order_is_decided_in_this_method": false}, "notes_on_the_results": {"notes": ["In the calculated order, spins are parallel out to 10.53 Å, and opposed in all of the Sc–Sc pairs at 11.49 Å and in all at 11.97 Å. The real crystal's pattern can be another.", "It isn't an altermagnet, since a translation takes one spin's atoms to the other's, which makes the two spins' bands the same at every k-point. None of the orders that were searched is one.", "The remaining notes are on the crystal's structure and ground state.", "The crystal lies 20 meV per atom above another structure of this formula, one built by analogy in space group Cmmm.", "The magnetic order is undecided, since the lowest states are too close to rank with confidence. DFT often gives a metal weak moments that the real one lacks, so this one's may not be real."]}}